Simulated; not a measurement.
{"formula": "MnFeAlS4", "space_group": "P4_122", "property": "Bader charges", "method": {"name": "r²SCAN, with Bader's analysis of the density", "program": "our DFT code", "known_error": "In our tests on over 100 crystals, our DFT code's and VASP's mean charges of an element differed by 0.01 e in the median, and by about 0.3 e at most, in perchlorates, where our DFT code's match a calculation with all the electrons."}, "notes": ["Sites are numbered by element in the order of the structure's list, and are given only where an element's atoms differ by 0.05 e or more.", "A Bader charge is not an oxidation state: in a salt it's usually smaller, and in an alloy it also counts how the atoms share the space.", "Our own script averages the atoms' charges, and gives any maximum of the density on a bond between two like atoms of a non-metal or metalloid to those atoms.", "The remaining notes are on the crystal's structure and ground state.", "r²SCAN's large moments can open a gap in a chalcogenide or pnictide of Fe, Co or Ni that is really a metal, as FeSe is, though a real gap may also be over twice as wide.", "r²SCAN can choose the wrong magnetic order, or give one to a crystal that really has none."], "values": {"mean_charges_e": {"Mn": 1.24, "Fe": 1.35, "Al": 2.37, "S": -1.24}, "charges_of_unlike_sites_e": {"S1": -1.16, "S2": -1.32}, "mean_basin_volumes_Å3": {"Mn": 13.5, "Fe": 10.0, "Al": 4.7, "S": 25.3}}, "structure": {"cell": {"a": 7.162, "c": 10.089}, "sites": [["Mn", "4c", 0.2527, 0.2527, 0.375], ["Fe", "4a", 0, 0.2439, 0], ["Al", "4b", 0.5, 0.2495, 0], ["S", "8d", 0.0167, 0.2537, 0.7563], ["S", "8d", 0.2522, 0.4793, 0.9887]], "relaxed_in": "r²SCAN", "starting_structure": "a calculated one from the Open Quantum Materials Database"}, "ground_state": {"method": "r²SCAN", "program": "our DFT code", "energy_above_hull_meV_per_atom": 35, "magnetic_order": "ferrimagnetic"}, "run_times": {"this_property": ["Our DFT code, r²SCAN single point with Bader charges (28 atoms, 245 k-points, spin-polarised): 2.0 min on 16 vCPUs (AMD EPYC)."]}}